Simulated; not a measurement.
{"formula": "Ti2RhSn", "space_group": "P4/mmm", "property": "magnetic moments under pressure", "method": {"name": "r²SCAN, from cells of slightly less and more volume with the shape and atoms relaxed, at 0 K", "program": "dft", "known_error": "In our tests of r²SCAN on three strongly magnetic metals, the net moment's fall with pressure was within 12% of the measured one in two of them, but three times too small in YFe₂, and in 29 crystals whose d ln m/d ln V was 1 or more, another meta-GGA found no magnetic order in half, and typically differed by a factor of two in the rest."}, "notes": ["The values leave out spin–orbit coupling.", "The remaining notes are on the crystal's structure and ground state.", "r²SCAN can give a metal moments that are too large, or that the real one lacks, and can choose the wrong order."], "values": {"log_moment_slope_with_log_volume": 0.99, "hydrostatic_bulk_modulus_GPa": 150}, "structure": {"cell": {"a": 4.004, "c": 4.175}, "sites": [["Ti", "2e", 0, 0.5, 0.5], ["Rh", "1a", 0, 0, 0], ["Sn", "1c", 0.5, 0.5, 0]], "relaxed_in": "r²SCAN", "starting_structure": "a calculated one from the Alexandria database"}, "ground_state": {"method": "r²SCAN", "program": "dft", "energy_above_hull_meV_per_atom": 81, "magnetic_order": "antiferromagnetic"}, "notes_on_the_results": {"notes": ["With 2% less and more volume (steps of 0.02 in ln V), and the shape and atoms relaxed, in the same magnetic order, the pressure changes by +3.13 and −2.87 GPa, which is a bulk modulus of 150 GPa. Each 1% of volume changes a by 0.36% and c by 0.29%.", "The integral of the spin density's size, which is 0.44 μB per atom, changes by −2.02% when squeezed and by +1.95% when stretched, so d ln m/d ln V is 0.99."]}, "run_times": {"this_property": ["r²SCAN relaxation in a fixed cell, 7 runs (8 atoms, 648 k-points, spin-polarised, 1 step): 11 to 32 s each on 16 vCPUs, summing to 1.9 min."]}}